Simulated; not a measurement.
{"film": "amorphous In–Ga oxide (In:Ga = 1:5)", "defect": "one added H", "series": "Added H atoms in amorphous In–Ga oxide (In:Ga = 1:5), from site to site", "method": "Plane-wave PAW DFT in our DFT code, at the one k-point (¼, ¼, ¼) and at the film's own fixed lattice. r²SCAN found the structures, with the middle of a smooth cutoff at 330 eV in the searches and then at 540 eV. HSE06, DD-PBE0 and HISS are single points at those structures, at 510 eV. DD-PBE0 has 1/ε∞ = 0.298 of exact exchange, by the film's calculated ε∞, and HISS is a double range-separated hybrid. An even number of electrons was relaxed without spin, and then tested for a lower magnetic state in r²SCAN, but in the hybrids only at saddles with a narrow gap. \"HSE06, relaxed\" is no single point, but has each structure converged again in HSE06. At each charge DFT relaxed starting structures about the site, and for a full shell that stayed there a learned potential proposed more. The lowest form at the site was taken, which needn't be the lowest in the cell. Where hops were searched, it then settled, step by step, into any lower minimum that it reaches with its electrons kept, either over less than 0.2 eV or, if that minimum is no hop away, by a way no higher than its lowest hop. Values are for the settled form unless they say otherwise. H was searched throughout one sphere, of radius 3.5 Å about an O, so its forms lie at different places. At +1 it's a hydroxyl. At −1 it was searched as H⁻ on metal, and separately as a hydroxyl beside two electrons that metals trap within 4.2 Å of the H, and a level takes the lower of those in each method unless it says otherwise. That second search mostly began by drawing two metals together as the O between them made way. It had no learned potential, hops or settling, so how fast its form arises is unknown, and charge 0 wasn't started from it. A hop moves an O or H by over 1.5 Å to another site, or changes what an H is bonded to. It keeps any trapped electrons at every minimum and saddle on its way, and in r²SCAN has a barrier back of at least 0.15 eV. Its barrier is r²SCAN's highest saddle over the start, with no zero-point energy or correction for images. Where it has several, those within 0.1 eV of that one were tested too, and some lower ones, as where its prefactor is large. Its rate adds the waiting time over any of them that lengthens the wait by a quarter or more in some method. An untested one may still be the slowest. A rate is along that one way, and counts no time in any minimum but the start. A hop's end may fall further. A single hop may be undone, so these aren't the activation energies of diffusion. Climbing-image nudged elastic bands (NEBs) ran towards the likeliest neighbouring minima. A saddle was sought at each hump, and any that converged was relaxed down both sides, until saddles, or NEBs with no hump, joined the two ends, or a few rounds had run. The lowest hops found are given, with each sort of end in turn. Rates are from harmonic transition-state theory with quantum modes and no thermal expansion, times Skodje and Truhlar's tunnelling factor for a parabolic barrier. A prefactor is one saddle's rate divided by exp(−barrier/kT), so it includes the zero-point energy, which the barrier leaves out. Every method's rate has r²SCAN's prefactor, in which any other mode within 15 cm⁻¹ of zero counts as 15. The modes are the whole cell's, at the lower cutoff. Structures and charges are r²SCAN's. In, Ga and Zn count as bonded to O within 2.65, 2.35 and 2.5 Å, and to H within 2.45, 2.2 and 2.25. A bond to O is broken or made if it passes that by 0.15 Å on both sides. Coordinates are in Å from the O, the vacant site, the H or the middle of two H.", "film's_making": "The film is modelled by 8 cubic, periodic and stoichiometric cells of 180 atoms, with no surface and no hydrogen of their own. A learned potential cooled each from a melt, at 10 K/ps from 1,900 to 700 K, at no pressure. r²SCAN relaxed the cells to zero pressure, though a cube keeps a shear stress of about 1 GPa, and aged them: it put a vacancy (neutral, and +2) or a proton at each O, or a hydride beside each metal atom, relaxed, undid that and relaxed again, and kept any form that was over 0.04 eV lower with no O–O or metal–metal bond. A wider search can still find lower ones. A sputtered or ALD film isn't made so, and its structure may differ.", "known_errors": "At 34 sites r²SCAN's search was repeated with twice the effort and another seed. Of their 50 lowest barriers, 37 stayed within 0.05 eV. The rest moved by a median of 24%, and three several-fold, mostly as the defect began in another form. At the full cutoff and with opposite finite differences, 12 hops' r²SCAN prefactors moved by 0.08 of a decade (root mean square; 20%), but the harmonic approximation itself wasn't tested. Converged again in cells eight times as large, in r²SCAN at the lower cutoff, 61 barriers moved by 0.10 eV (root mean square; 12% of their mean), and most where the defect rearranges the film widely. Nine more had saddles whose filled level lay over r²SCAN's conduction edge or within 0.3 eV of it, and at least four of those ionised. Even with their electrons kept at the defect, the nine fell by 25% on average (17% in HSE06 at those structures), and two by over 75%. At the same structures, 31 r²SCAN barriers differed in VASP by 0.05 eV (root mean square; 6%). Against the RPA at the same structures, 36 barriers of defects with H were on average 12% lower in r²SCAN, and 7 to 8% in HSE06 and DD-PBE0, while HISS's scattered by 12%. For 24 of bare vacancies, the root mean square difference was 5% in HSE06 and DD-PBE0, 10% in r²SCAN and 14% in HISS. ", "lab_check": "We found no measurement of single hops in a film, or of H⁻'s, so only H⁺'s long-range diffusion was tested. For H⁺ in crystalline In₂O₃, HSE06's diffusivity at 450 °C was 6 times the measured one, within our bar of 30 times, but its activation energy was 44% (0.21 eV) too high, which misses our bar of 25%. In amorphous InGaZnO₄, HSE06's diffusivity (a geometric mean of eight cells) was off from four measured ones by a factor of 12 (from the logarithms' root mean square), within the bar of 30, being about 12 times too low at 100 °C and 19 times too high at 400. Its activation energy was 54% (0.44 eV) over the slope through those four, which misses the bar of 25%, and the other methods' were 46 to 68% over. The search was widened after the first comparison, in which HSE06 had a factor of 14 and 61%. The four are from one study, by way of a later paper's figure, of films rich in H whose ratio we took to be 1:1:1, and don't lie on one line: deuterium's slope up to 200 °C is 0.89 eV, and H's from 300 °C is 1.29. In crystalline ZnO, where we set no bar as measured slopes disagree, HSE06's diffusivity at 300 °C was about 85 times two measured ones, which traps may lower. Models of films' anneals and transistors' drift that were built on like calculations have missed their tests against measurements.", "cell": {"atoms": "In12 Ga60 O108", "side_Å": 12.96, "film's_density_g/cm³": 5.5}, "site": "cell 5, site 147, an O that was chosen at random, apart from its cell's others", "charges": [{"charge": "+1", "start": {"hydrogen_is": "a hydroxyl", "hydrogen": [{"nearest_O_Å": 1.043, "next_O_Å": 1.44, "between_those_O_Å": 2.45, "nearest_O's_metals": "Ga at 1.88 Å (4 O), Ga at 1.89 Å (5 O)", "Bader_charge_e": 0.65}]}, "search": "38 relaxations at neighbouring places, 46 NEBs and 40 saddles", "hops": [{"hop": "the proton moves to another O", "saddles_on_the_way": 1, "H_moves_Å": [3.27], "film's_change": {"furthest_move": "Ga by 0.81 Å", "move_over_0.5_Å": "1 Ga", "bonds_broken": "1 Ga–O", "bonds_made": "2 Ga–O"}, "saddle": {"its_unstable_mode_moves_most": "H", "hydrogen": [{"nearest_O_Å": 0.989, "next_O_Å": 1.71, "between_those_O_Å": 2.58, "nearest_O's_metals": "Ga at 1.90 Å (4 O), Ga at 1.92 Å (5 O)", "Bader_charge_e": 0.6}], "atoms_within_3.5_Å_of_the_moving_H_xyz": "H 0.00 0.00 0.00; O -0.20 -0.95 0.19; O 1.23 1.11 -0.44; Ga 0.99 -1.44 -1.21; Ga 0.83 1.48 1.31; O -0.95 1.31 1.88; Ga 0.33 -1.49 1.96; O 1.53 -0.04 2.13; Ga -2.41 0.23 1.52; O -0.78 1.23 -2.55; O -2.96 0.34 -0.24; Ga -2.29 1.40 -1.55; O -0.50 -2.51 -1.89; O 2.51 -2.09 -0.37; O 1.62 -0.83 -2.79; O -1.37 2.99 -0.79", "imaginary_wavenumber_cm⁻¹": 125}, "end": {"hydrogen_is": "a hydroxyl", "hydrogen": [{"nearest_O_Å": 1.004, "next_O_Å": 1.62, "between_those_O_Å": 2.62, "nearest_O's_metals": "Ga at 1.89 Å (4 O), In at 2.10 Å (5 O)", "Bader_charge_e": 0.63}]}, "end_over_the_start_eV": {"r²SCAN": 0.34, "HSE06": 0.37, "DD-PBE0": 0.37, "HISS": 0.4, "HSE06, relaxed": 0.37}, "barrier_eV": {"r²SCAN": 1.15, "HSE06": 1.22, "DD-PBE0": 1.25, "HISS": 1.35, "HSE06, relaxed": 1.23}, "barrier's_range_across_methods": {"eV": 0.2, "percent_of_their_mean": 16}, "zero-point_change_eV": -0.02, "rates": {"100 °C": {"prefactor_THz": 6.0, "log10_of_the_rate_per_second": {"r²SCAN": -2.7, "HSE06": -3.7, "DD-PBE0": -4.1, "HISS": -5.4, "HSE06, relaxed": -3.9}, "range_in_decades": 2.7, "H's_rate_over_D's": 0.8}, "250 °C": {"prefactor_THz": 6.9, "log10_of_the_rate_per_second": {"r²SCAN": 1.8, "HSE06": 1.1, "DD-PBE0": 0.8, "HISS": -0.1, "HSE06, relaxed": 1.0}, "range_in_decades": 1.9, "H's_rate_over_D's": 0.8}, "400 °C": {"prefactor_THz": 7.8, "log10_of_the_rate_per_second": {"r²SCAN": 4.3, "HSE06": 3.7, "DD-PBE0": 3.5, "HISS": 2.8, "HSE06, relaxed": 3.7}, "range_in_decades": 1.5, "H's_rate_over_D's": 0.9}}}, {"hop": "the proton moves to another O", "saddles_on_the_way": 2, "H_moves_Å": [4.23], "film's_change": {"furthest_move": "Ga by 1.02 Å", "move_over_0.5_Å": "2 Ga and 4 O", "bonds_broken": "3 Ga–O", "bonds_made": "2 Ga–O"}, "saddle": {"its_unstable_mode_moves_most": "H", "hydrogen": [{"nearest_O_Å": 1.186, "next_O_Å": 1.29, "between_those_O_Å": 2.46, "nearest_O's_metals": "Ga at 1.92 Å (4 O), Ga at 1.99 Å (5 O), Ga at 2.07 Å (5 O)", "Bader_charge_e": 0.61}], "atoms_within_3.5_Å_of_the_moving_H_xyz": "H 0.00 0.00 0.00; O -0.42 0.24 1.08; O 0.22 -0.15 -1.26; Ga -1.67 -1.16 0.68; Ga 1.58 1.23 -1.03; Ga -1.00 2.14 1.03; O -0.75 -2.53 -0.14; O -2.57 -0.29 -0.63; O 0.40 2.56 -0.62; Ga -1.68 0.22 -2.18; O 1.46 -1.61 1.73; O 2.78 0.51 0.20; Ga 0.69 -0.25 2.76; Ga 0.91 -1.79 -2.10; O 2.13 -2.32 -0.74; Ga 0.69 -3.09 0.82; O -2.04 2.68 -0.39; Ga 3.11 -1.32 0.54", "imaginary_wavenumber_cm⁻¹": 836}, "end": {"hydrogen_is": "a hydroxyl", "hydrogen": [{"nearest_O_Å": 1.024, "next_O_Å": 1.52, "between_those_O_Å": 2.53, "nearest_O's_metals": "Ga at 1.91 Å (4 O), Ga at 1.96 Å (5 O)", "Bader_charge_e": 0.63}]}, "end_over_the_start_eV": {"r²SCAN": 0.75, "HSE06": 0.82, "DD-PBE0": 0.85, "HISS": 0.97, "HSE06, relaxed": 0.81}, "barrier_eV": {"r²SCAN": 1.36, "HSE06": 1.51, "DD-PBE0": 1.57, "HISS": 1.76, "HSE06, relaxed": 1.5}, "barrier's_range_across_methods": {"eV": 0.4, "percent_of_their_mean": 26}, "zero-point_change_eV": -0.13, "other_saddles_that_slow_it": [{"over_r²SCAN's_highest_eV": {"r²SCAN": -0.04, "HSE06": -0.11, "DD-PBE0": -0.16, "HISS": -0.25}, "imaginary_wavenumber_cm⁻¹": 59, "zero-point_change_eV": 0.0, "prefactor_THz": {"100 °C": 12.0, "250 °C": 15.0, "400 °C": 18.0}}], "rates": {"100 °C": {"prefactor_THz": 380.0, "log10_of_the_rate_per_second": {"r²SCAN": -4.8, "HSE06": -6.1, "DD-PBE0": -6.8, "HISS": -9.2, "HSE06, relaxed": -6.0}, "range_in_decades": 4.4, "H's_rate_over_D's": 0.8}, "250 °C": {"prefactor_THz": 180.0, "log10_of_the_rate_per_second": {"r²SCAN": 0.4, "HSE06": -0.5, "DD-PBE0": -1.0, "HISS": -2.8, "HSE06, relaxed": -0.5}, "range_in_decades": 3.1, "H's_rate_over_D's": 0.9}, "400 °C": {"prefactor_THz": 130.0, "log10_of_the_rate_per_second": {"r²SCAN": 3.3, "HSE06": 2.5, "DD-PBE0": 2.2, "HISS": 0.9, "HSE06, relaxed": 2.5}, "range_in_decades": 2.4, "H's_rate_over_D's": 1.0}}, "notes": ["Its rates, and H's over D's (in r²SCAN), count the other saddle given too, while the barrier and the prefactor beside them are those of r²SCAN's highest alone. A height over it is from single points at both saddles, as the search left them, with spin tested only at a narrow gap. Relaxed HSE06 takes HSE06's."]}, {"hop": "the proton moves to another O", "saddles_on_the_way": 1, "H_moves_Å": [4.21], "film's_change": {"furthest_move": "Ga by 0.57 Å", "move_over_0.5_Å": "1 Ga and 1 O", "bonds_made": "3 Ga–O"}, "saddle": {"its_unstable_mode_moves_most": "H", "hydrogen": [{"nearest_O_Å": 0.98, "next_O_Å": 2.0, "between_those_O_Å": 2.63, "nearest_O's_metals": "Ga at 1.92 Å (4 O), Ga at 1.94 Å (4 O)", "Bader_charge_e": 0.59}], "atoms_within_3.5_Å_of_the_moving_H_xyz": "H 0.00 0.00 0.00; O -0.07 0.41 0.89; O 0.57 -1.90 -0.19; Ga -1.68 -0.60 1.17; Ga 1.86 0.60 0.88; O -2.20 -0.42 -0.62; O 2.32 0.16 -0.83; Ga -1.51 0.60 -1.99; O -0.64 2.28 -1.19; O 0.09 0.51 -2.84; Ga 1.93 -1.68 -1.35; Ga 1.06 -2.31 1.50; O 2.32 -0.87 1.83; O -0.05 -1.75 2.92; O -2.14 -2.38 1.41", "imaginary_wavenumber_cm⁻¹": 415}, "end": {"hydrogen_is": "a hydroxyl", "hydrogen": [{"nearest_O_Å": 1.003, "next_O_Å": 1.72, "between_those_O_Å": 2.7, "nearest_O's_metals": "Ga at 1.94 Å (4 O), Ga at 1.99 Å (5 O), In at 2.36 Å (6 O)", "Bader_charge_e": 0.63}]}, "end_over_the_start_eV": {"r²SCAN": 0.37, "HSE06": 0.46, "DD-PBE0": 0.5, "HISS": 0.64, "HSE06, relaxed": 0.46}, "barrier_eV": {"r²SCAN": 1.47, "HSE06": 1.48, "DD-PBE0": 1.48, "HISS": 1.54, "HSE06, relaxed": 1.47}, "barrier's_range_across_methods": {"eV": 0.07, "percent_of_their_mean": 5}, "zero-point_change_eV": 0.02, "rates": {"100 °C": {"prefactor_THz": 8.0, "log10_of_the_rate_per_second": {"r²SCAN": -6.9, "HSE06": -7.1, "DD-PBE0": -7.1, "HISS": -7.8, "HSE06, relaxed": -7.0}, "range_in_decades": 0.9, "H's_rate_over_D's": 0.9}, "250 °C": {"prefactor_THz": 12.0, "log10_of_the_rate_per_second": {"r²SCAN": -1.0, "HSE06": -1.2, "DD-PBE0": -1.2, "HISS": -1.7, "HSE06, relaxed": -1.1}, "range_in_decades": 0.7, "H's_rate_over_D's": 1.0}, "400 °C": {"prefactor_THz": 15.0, "log10_of_the_rate_per_second": {"r²SCAN": 2.2, "HSE06": 2.1, "DD-PBE0": 2.1, "HISS": 1.7, "HSE06, relaxed": 2.1}, "range_in_decades": 0.5, "H's_rate_over_D's": 1.0}}}], "notes": ["It also shifts to and from a neighbouring place, over less than 0.2 eV and with too low a barrier back to count as a hop."]}, {"charge": "−1", "start": {"hydrogen_is": "H on metal", "hydrogen": [{"nearest_O_Å": 2.541, "its_metals": "Ga at 1.57 Å (4 O), In at 2.08 Å (5 O)", "Bader_charge_e": -0.42}]}, "search": "22 relaxations at neighbouring places, 20 NEBs and 29 saddles", "ionising": "It can give electrons to the conduction band, as it becomes a hydroxyl. In r²SCAN the lowest such way found has its top 1.63 eV over the start. That is only an upper bound, and has no rate, since the band lies well over its true edge at this k-point.", "hops": [{"hop": "H moves among the metals", "saddles_on_the_way": 3, "H_moves_Å": [4.44], "film's_change": {"furthest_move": "O by 1.10 Å", "move_over_0.5_Å": "4 O", "bonds_broken": "2 Ga–O"}, "saddle": {"its_unstable_mode_moves_most": "H", "hydrogen": [{"nearest_O_Å": 2.351, "its_metals": "Ga at 1.59 Å (4 O)", "Bader_charge_e": -0.43}], "atoms_within_3.5_Å_of_the_moving_H_xyz": "H 0.00 0.00 0.00; Ga 1.28 0.05 0.95; O -1.37 0.99 -1.63; O 2.11 -1.10 -0.41; O 1.12 1.95 1.26; O 0.71 -0.96 2.38; Ga 2.16 -0.06 -1.93; O -1.72 1.70 1.68; Ga -0.97 -0.56 -2.74; O 0.76 0.55 -2.91; Ga -0.01 2.10 -2.27; In -2.70 1.64 -0.22; O -3.09 -0.45 0.67; Ga -2.44 0.15 2.33; O 0.10 -2.13 -2.63; In 0.41 -2.89 1.76; O 2.90 1.47 -1.05", "imaginary_wavenumber_cm⁻¹": 95}, "end": {"hydrogen_is": "H on metal", "hydrogen": [{"nearest_O_Å": 2.633, "its_metals": "In at 1.78 Å (5 O)", "Bader_charge_e": -0.42}]}, "end_over_the_start_eV": {"r²SCAN": 0.29, "HSE06": 0.31, "DD-PBE0": 0.31, "HISS": 0.28, "HSE06, relaxed": 0.31}, "barrier_eV": {"r²SCAN": 0.7, "HSE06": 0.64, "DD-PBE0": 0.62, "HISS": 0.53, "HSE06, relaxed": 0.64}, "barrier's_range_across_methods": {"eV": 0.16, "percent_of_their_mean": 26}, "zero-point_change_eV": 0.0, "other_saddles_that_slow_it": [{"over_r²SCAN's_highest_eV": {"r²SCAN": -0.09, "HSE06": -0.01, "DD-PBE0": 0.06, "HISS": 0.24}, "imaginary_wavenumber_cm⁻¹": 90, "zero-point_change_eV": -0.06, "prefactor_THz": {"100 °C": 76.0, "250 °C": 57.0, "400 °C": 50.0}}, {"over_r²SCAN's_highest_eV": {"r²SCAN": -0.09, "HSE06": -0.09, "DD-PBE0": -0.05, "HISS": 0.07}, "imaginary_wavenumber_cm⁻¹": 126, "zero-point_change_eV": -0.03, "prefactor_THz": {"100 °C": 6.1, "250 °C": 4.6, "400 °C": 4.0}}], "rates": {"100 °C": {"prefactor_THz": 6.6, "log10_of_the_rate_per_second": {"r²SCAN": 3.4, "HSE06": 4.1, "DD-PBE0": 4.2, "HISS": 3.4, "HSE06, relaxed": 4.1}, "range_in_decades": 0.8, "H's_rate_over_D's": 1.2}, "250 °C": {"prefactor_THz": 6.8, "log10_of_the_rate_per_second": {"r²SCAN": 6.0, "HSE06": 6.6, "DD-PBE0": 6.6, "HISS": 6.2, "HSE06, relaxed": 6.5}, "range_in_decades": 0.5, "H's_rate_over_D's": 1.2}, "400 °C": {"prefactor_THz": 6.9, "log10_of_the_rate_per_second": {"r²SCAN": 7.5, "HSE06": 7.9, "DD-PBE0": 7.9, "HISS": 7.6, "HSE06, relaxed": 7.9}, "range_in_decades": 0.4, "H's_rate_over_D's": 1.1}}, "notes": ["Its rates, and H's over D's (in r²SCAN), count the other saddles given too, while the barrier and the prefactor beside them are those of r²SCAN's highest alone. A height over it is from single points at both saddles, as the search left them, with spin tested only at a narrow gap. Relaxed HSE06 takes HSE06's."]}, {"hop": "from H on metal to a hydroxyl", "saddles_on_the_way": 1, "H_moves_Å": [1.47], "film's_change": {"furthest_move": "Ga by 0.47 Å", "bonds_broken": "2 Ga–O", "bonds_made": "1 Ga–O"}, "saddle": {"its_unstable_mode_moves_most": "H", "hydrogen": [{"nearest_O_Å": 1.318, "next_O_Å": 2.52, "between_those_O_Å": 2.81, "nearest_O's_metals": "Ga at 1.89 Å (5 O), Ga at 1.92 Å (4 O)", "its_metals": "Ga at 1.81 Å (3 O)", "Bader_charge_e": 0.17}], "atoms_within_3.5_Å_of_the_moving_H_xyz": "H 0.00 0.00 0.00; O 0.05 1.29 0.26; Ga 0.25 -1.37 -1.16; Ga 1.28 1.71 -1.10; O -2.52 0.18 -0.02; O 2.32 0.14 -1.07; Ga 0.50 1.98 2.00; In -2.08 -1.94 0.47; O 1.69 -1.75 1.67; O -0.24 -0.72 -2.85; Ga 2.86 -0.62 0.57; Ga -2.28 1.88 0.72; O -0.32 0.65 2.99; O 2.53 0.81 1.77; O -1.07 -1.98 2.32; O -1.36 -2.64 -1.33; Ga 0.44 -1.08 3.08; O 0.15 2.37 -2.41", "imaginary_wavenumber_cm⁻¹": 1229}, "end": {"hydrogen_is": "a hydroxyl", "hydrogen": [{"nearest_O_Å": 0.989, "next_O_Å": 2.41, "between_those_O_Å": 2.85, "nearest_O's_metals": "Ga at 1.91 Å (5 O), Ga at 1.92 Å (4 O)", "Bader_charge_e": 0.55}], "trapped_electrons": {"of_the_highest_filled_level": "Ga with 3 O has 26% (and gains 0.88 e), In with 5 O has 8% (and gains 0.24 e)", "closest_of_those_metals": "Ga–In at 2.70 Å, against 3.41 in the perfect film"}}, "end_over_the_start_eV": {"r²SCAN": 0.65, "HSE06": 0.6, "DD-PBE0": 0.64, "HISS": 0.77, "HSE06, relaxed": 0.59}, "barrier_eV": {"r²SCAN": 1.04, "HSE06": 1.07, "DD-PBE0": 1.13, "HISS": 1.29, "HSE06, relaxed": 1.07}, "barrier's_range_across_methods": {"eV": 0.25, "percent_of_their_mean": 22}, "zero-point_change_eV": -0.08, "rates": {"100 °C": {"prefactor_THz": 410.0, "log10_of_the_rate_per_second": {"r²SCAN": 0.6, "HSE06": 0.1, "DD-PBE0": -0.7, "HISS": -2.8, "HSE06, relaxed": 0.2}, "range_in_decades": 3.3, "H's_rate_over_D's": 4.2}, "250 °C": {"prefactor_THz": 130.0, "log10_of_the_rate_per_second": {"r²SCAN": 4.1, "HSE06": 3.8, "DD-PBE0": 3.2, "HISS": 1.7, "HSE06, relaxed": 3.8}, "range_in_decades": 2.4, "H's_rate_over_D's": 2.4}, "400 °C": {"prefactor_THz": 81.0, "log10_of_the_rate_per_second": {"r²SCAN": 6.1, "HSE06": 5.9, "DD-PBE0": 5.4, "HISS": 4.3, "HSE06, relaxed": 5.9}, "range_in_decades": 1.8, "H's_rate_over_D's": 1.9}}, "notes": ["At the end, in r²SCAN, the highest filled level lies over the conduction edge or within 0.3 eV of it, so in a larger cell the band may take its electrons."]}]}], "note_on_the_runs": "A run of rough relaxations has up to four, with the time of all and the steps of the longest.", "run_times": ["rough r²SCAN relaxations of a search, in our DFT code, 15 runs (181 atoms): 179 to 2,158 s each on 4 vCPUs (AMD EPYC, Intel Xeon).", "rough r²SCAN bands, with their saddles and descents, in our DFT code, 43 runs (181 atoms): 110 to 6,583 s each on 8 vCPUs (AMD EPYC, Intel Xeon).", "rough r²SCAN relaxations of a search, in our DFT code (181 atoms): 276 s on 8 vCPUs (AMD EPYC).", "rough r²SCAN bands, with their saddles and descents, in our DFT code, 23 runs (181 atoms): 460 to 5,873 s each on 4 vCPUs (AMD EPYC, Intel Xeon).", "r²SCAN saddle search and single point, in our DFT code, 6 runs (181 atoms): 194 to 460 s each on 8 vCPUs (AMD EPYC, Intel Xeon).", "single points in HSE06, DD-PBE0, HISS, with the search for lower states, in our DFT code, 10 runs (181 atoms): 42 to 63 s each on one H100.", "HSE06 saddle search and single point, in our DFT code, 5 runs (181 atoms): 33 to 39 s each on one H100.", "r²SCAN relaxation and single point, in our DFT code, 5 runs (181 atoms): 153 to 533 s each on 8 vCPUs (AMD EPYC, Intel Xeon).", "HSE06 relaxation and single point, in our DFT code, 5 runs (181 atoms): 23 to 37 s each on one H100.", "the whole cell's rough r²SCAN force constants, by finite differences, in our DFT code, 10 runs (181 atoms): 207 to 322 s each on one H100.", "single points in r²SCAN, HSE06, DD-PBE0, HISS, with the search for lower states, in our DFT code, 5 runs (181 atoms): 42 to 71 s each on one H100."]}